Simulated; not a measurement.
{"formula": "TlH2AsO4", "space_group": "I-42d", "property": "effective masses", "method": {"name": "r²SCAN without spin–orbit coupling or phonons, as the bare bands' conductivity masses, averaged over each edge's carriers at 300 K", "program": "The DFT code and BoltzTraP2 26.3.1"}, "notes": ["A carrier's mass is the harmonic mean over directions.", "The distance to the next band is the least at one k-point, among the states within 0.1 eV of the edge.", "A density-of-states mass gives the effective density of states at 300 K, and can lie under the conductivity mass where a band isn't parabolic.", "Spin–orbit coupling on its heavy atoms can change the masses markedly.", "Coordinates of k are in the reciprocal axes of the conventional cell.", "The remaining notes are on the crystal's structure and ground state.", "The gap in r²SCAN is typically 20 to 30% too narrow, by our tests.", "With spin–orbit coupling a gap in r²SCAN is usually too narrow, so it needn't be nearer the real one than the gap without."], "caution": "Some of these results are doubtful; see the notes after them.", "values": {"electron_mass_mₑ": 1.2, "electron_masses_by_direction_mₑ": {"in the ab plane": 1.5, "along c": 0.86}, "electron_density_of_states_mass_mₑ": 5.2, "effective_density_of_conduction_states_at_300_K_per_cm3": 3e+20, "conduction_bottom_at": "near k = (0.34, 0.27, 0.55)", "distance_to_the_next_conduction_band_eV": 0.45, "hole_mass_mₑ": 3.6, "hole_masses_by_direction_mₑ": {"in the ab plane": 3.5, "along c": 3.9}, "hole_density_of_states_mass_mₑ": 3.2, "effective_density_of_valence_states_at_300_K_per_cm3": 1.4e+20, "valence_top_at": "Γ", "distance_to_the_next_valence_band_eV": 0.22}, "structure": {"cell": {"a": 7.715, "c": 7.434}, "sites": [["Tl", "4a", 0, 0, 0], ["H", "8d", 0.3506, 0.25, 0.125], ["As", "4b", 0, 0, 0.5], ["O", "16e", 0.0942, 0.6539, 0.8801]], "relaxed_in": "r²SCAN", "starting_structure": "a calculated one, made by putting other elements into a structure from the Materials Project or the Crystallography Open Database and relaxing it with the learned potential PET-OMat"}, "ground_state": {"method": "r²SCAN", "program": "dft", "energy_above_hull_meV_per_atom": 13, "magnetic_order": "none"}, "notes_on_the_results": {"notes": ["The remaining notes are on the crystal's structure and ground state.", "The crystal lies 13 meV per atom above another structure of this formula, one built by analogy with a form of KH₂AsO₄, in space group Fdd2."], "on_the_method": {"known_error": "We have no test on bands as narrow as its holes', whose masses depend strongly on the functional, and whose real carriers often hop as small polarons."}}, "run_times": {"this_property": ["r²SCAN single point with band energies, 3 runs (16 atoms, 45 k-points): from 9 s (bands at 1 k-point) to 28 s (bands at 22 k-points) on 4 vCPUs (Intel Xeon), summing to 55 s.", "r²SCAN single point with band energies, 4 runs (16 atoms, 45 k-points): from 27 s (bands at 196 k-points) to 52 s (bands at 320 k-points) on 16 vCPUs (Intel Xeon), summing to 2.8 min.", "BoltzTraP2, band interpolation and Boltzmann transport (16 atoms, 4 bands, 467 irreducible k-points): 11 s on 4 vCPUs (AMD EPYC).", "Together these used 48 vCPU-minutes."]}}